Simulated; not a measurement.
{"formula": "Tl3VSe4", "space_group": "I-43m", "property": "point defect", "of": {"defect": "Si on V's site"}, "method": {"name": "HSE06 supercell at one k-point, with the atoms held where r²SCAN+rVV10 left them after a search in PBEsol, and corrected for its size", "program": "VASP 6.6.1, with our DFT code for the band gap and the permittivities, and pydefect 0.10.1 for the correction"}, "notes": ["Charges from +3 to −1 were calculated, in a supercell of 48 atoms whose images lie 10.9 Å apart. There, at one mean-value k-point, away from Γ, VASP relaxed 15 defect structures with PBEsol, and then, with r²SCAN+rVV10, the best at each charge that the defect held. A relaxation stops, often at its first step in the second functional, once it is predicted to gain under 4 meV more in the first or 8 meV in the second, and that gain is counted. One that runs out of steps may have up to 50 meV left. The size correction (after Kumagai and Oba) uses a static permittivity of 21.", "This Si has no valence electron left to give once the defect's charge is −1, so at +1 and +3 the further holes are on the host's atoms. Only the nearest neighbours are listed, so longer bonds may be left out.", "The remaining notes are on the crystal's structure and ground state.", "The gap in r²SCAN+rVV10 is typically 20 to 30% too narrow, by our tests."], "caution": "Some of these results are doubtful; see the notes after them.", "values": {"host_band_gap_eV": 2.3, "stable_charges": null, "transition_levels": [{"charges": "+3/+1", "above_valence_band_eV": null, "below_conduction_band_eV": null}, {"charges": "+1/-1", "above_valence_band_eV": null, "below_conduction_band_eV": null}]}, "structure": {"cell": {"a": 7.729}, "sites": [["Tl", "6b", 0, 0.5, 0.5], ["V", "2a", 0, 0, 0], ["Se", "8c", 0.1703, 0.1703, 0.1703]], "relaxed_in": "r²SCAN+rVV10", "starting_structure": "a calculated one from the Materials Project"}, "ground_state": {"method": "r²SCAN+rVV10", "program": "our DFT code", "energy_above_hull_meV_per_atom": 0, "magnetic_order": "none"}, "notes_on_the_results": {"notes": ["VASP then ran HSE06 on four of the defect's structures and on the perfect cell, with the atoms held. Those are the states that were stable in r²SCAN or might become so, and the hybrid hasn't tested any other charge. The valence-band top is the perfect cell's highest level, moved by r²SCAN's step from its k-point to the true top, and the gap of 2.3 eV is HSE06's by our DFT code. These values leave out spin–orbit coupling, which narrows the ground state's gap by 0.02 eV.", "As the Fermi level rises through the gap, the defect's charge seems to go from +3 to +1, then −1. (+3/+1) isn't settled, and came out 0.45 eV above the valence-band top and 1.85 eV below the conduction-band bottom. It takes more than one electron at once, but there the charge +2 lies 0.04 eV higher, so near that a negative U isn't shown. (+1/−1) isn't settled: at a charge of 0, the search for a trapped hole found only one that has at most a quarter of its orbital on any one atom, and whose depth this method can't give. Such a carrier can still be a small polaron that one atom shares with its neighbours. By r²SCAN or r²SCAN+rVV10, with the self-interaction taken out, most that we examined had over two thirds of their orbital on seven atoms. Whatever that state's energy, the charges +1 and −1 cross 0.66 eV above the valence-band top and 1.65 eV below the conduction-band bottom, so the acceptor level is at least that deep. The charge of +1 may not be stable at all, since the state at a charge of 0 may lie lower.", "Counting from the valence-band top, the study from r²SCAN+rVV10's energies, in the same gap, has (+3/+1) at 0.33 eV; (+1/−1) unsettled at 0.48 eV.", "At a charge of −1, it has 4 Se at 2.31 Å, where V had 4 Se at 2.28 Å. At a charge of +1, it has 4 Se at 2.21 to 2.33 Å, where V had 4 Se at 2.28 Å, and lies 0.6 Å off the site, and two Se have formed a bond of 2.43 Å. At a charge of +3, it has 4 Se at 2.25 to 2.30 Å, where V had 4 Se at 2.28 Å, and lies 0.8 Å off the site, and 4 Se atoms have moved 0.7 to 0.8 Å off their sites, and two Se have formed a bond of 2.44 Å.", "At a charge of +3 at least one starting structure didn't settle, or rearranged the whole cell, and is left out."], "on_the_method": {"known_error": "Only two deep acceptors' levels were checked, which were 0.06 and 0.13 eV deeper than measured."}}, "run_times": {"this_property": ["Our DFT code, r²SCAN single point, 2 runs (8 atoms): 6 s (4×4×4 k-mesh) and 10 s (6×6×6 k-mesh) on 4 vCPUs (AMD EPYC).", "Our DFT code, r²SCAN single point with band energies, 2 runs (8 atoms, 4×4×4 k-mesh): 10 s (bands at 19 k-points) and 11 s (bands at 7 k-points) on 4 vCPUs (AMD EPYC).", "Our DFT code, HSE06 single point (8 atoms, 4×4×4 k-mesh): 25 s on 16 vCPUs (Intel Xeon).", "Our DFT code, r²SCAN single point with band energies (8 atoms, 5×5×5 k-mesh, bands at 4 k-points): 14 s on 4 vCPUs (Intel Xeon).", "Our DFT code, r²SCAN DFPT Γ-point phonons, permittivity and Born charges with their ground state (8 atoms, 4×4×4 k-mesh, further k-points of its own for the field's response): 1.7 min on 4 vCPUs (Intel Xeon).", "pydefect, finite-size charge corrections, 27 runs: 1 to 3 s each on 4 vCPUs (AMD EPYC), summing to 43 s.", "Its runs, timed or not, include those on the perfect crystal, and the semilocal search for the defect's structures."]}}